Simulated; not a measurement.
{"fragment": "N(CH3)2", "formula": "C2H6N", "face": "Al₃Ti(110)", "about": "Part of a network of reactions for the thermal atomic layer deposition of Al3Ti on itself. The slab was cut from the crystal at rev-vdW-DF2's lattice (a = 3.833, c = 8.610 Å), and is 8.1 Å thick, with its lowest 57% of atoms held and Al outermost. In rev-vdW-DF2 it had the lowest surface energy of 23 endings of 9 low-index faces that aren't polar, each in its smallest cell, at chemical potentials midway between those of the film's equilibria with its two neighbouring solids. In rev-vdW-DF2's tests of this slab with Cl, CO and an adatom, a finer k-mesh than the energies' moved an energy of adsorption by up to 0.03 eV (1.9%), a wider cell (where the site was the same) by 0.007 eV (0.5%), and more held layers by 0.07 eV (4.5%), where the percentages are of those energies' mean size.", "method": "Plane-wave PAW DFT. rev-vdW-DF2 made the structures and vibrations, from starts that learned potentials proposed, and r²SCAN+rVV10, optB88-vdW and RPBE are single points on those structures. optB88-vdW is close kin to rev-vdW-DF2, so their agreement shows little, and RPBE has no dispersion, so it binds large fragments too weakly. A star marks what is adsorbed. Each fragment is alone in its cell on a clean face, where a film that grows is crowded and rough. Energies are electronic, with no zero-point energy unless they say so. The slab is Al66Ti18, with its lowest 48 atoms held, in a cell of 1.40 nm² by 25 Å, with a dipole correction. Its k-mesh is 2×2 shifted for structures and 3×3 shifted for energies, which are extrapolated from a Gaussian smearing of 0.2 eV. Each energy had a search for lower electronic states. rev-vdW-DF2's also tested for a magnet, and the other methods have spin only where it found one. Free molecules and solids were relaxed in rev-vdW-DF2 too, in cells and meshes of their own, and each method has one cutoff for them and the slab. Atoms count as bonded within 1.22 times the sum of their covalent radii plus 0.1 Å, and hollows of different stacking aren't told apart. Wavenumbers are with the slab held still, so by the reduced mass the stretch of a bond to one of its atoms is too low, by up to about half where that atom is much the lighter.", "search": "The learned potential PET-MAD relaxed 112 starts, which were made by docking it at random sites. It then tried 64 changes to the lowest. Another learned potential relaxed 144 more starts. DFT relaxed 2 of the proposed structures.", "known_errors": ["Against 9 binding energies of H, O and small molecules on Ru, Rh and Ir, derived from measurements, the mean absolute error was 0.33 eV (29% of the mean size) in rev-vdW-DF2, 0.49 (43%) in r²SCAN+rVV10, 0.33 (29%) in optB88-vdW and 0.29 (25%) in RPBE. In rev-vdW-DF2, all of them were too strong. RPBE's error is mostly that of NH₃ and two alkanes, which it binds too weakly or not at all. In rev-vdW-DF2, 7 differences between them of over 0.2 eV (0.61 on average) were 25% off, and 100% had the right sign. So rev-vdW-DF2 missed our pass mark (0.2 eV and 25%, with differences under 50% off and 85% right in sign). Trends between faces are barely tested. No measured case had a halogen, a precursor or a large ligand, or was on Mo or a compound.", "A random 75 early fragments were searched again, about three times as hard and from another seed. In rev-vdW-DF2 that found a state over 0.1 eV lower (3% of a mean formation energy) in 6 of them, by at most 0.8 eV. The larger ones among them had had about 50 to 65 starts on PET-MAD, where later ones have 112."], "first_starts_that_became_something_else_on_PET-MAD": {"CH3NCH2* + H*": 7}, "formation_energy_eV": {"reaction": "2 CH4(g) + NH3(g) → N(CH3)2* + 2.5 H2(g)", "rev-vdW-DF2": 0.75, "r²SCAN+rVV10": 0.95, "optB88-vdW": 0.66, "RPBE": 1.78, "range": "1.12 eV, 108% of their mean size (0.29 eV without RPBE)", "signs": "agree"}, "in_rev-vdW-DF2": {"bonded": "N to 2 Al", "bonds_to_the_slab_Å": {"N5–Al(s)": [2.01, 2.01]}, "own_bonds_Å": {"C1–H2": 1.1, "C1–H3": 1.1, "C1–H4": 1.1, "C1–N5": 1.48, "N5–C6": 1.48, "C6–H7": 1.1, "C6–H8": 1.1, "C6–H9": 1.1}, "bader_charge_e": -0.94, "bader_charges_e": {"C1": 0.28, "H2": 0.01, "H3": 0.0, "H4": 0.0, "N5": -1.53, "C6": 0.29, "H7": 0.0, "H8": 0.0, "H9": 0.0}, "work_function_eV": {"clean": 4.3, "with_it": 3.94}, "largest_move_of_a_slab_atom_Å": 0.1, "wavenumbers_cm-1": "107 129 144 219 238 243 248 398 465 879 1014 1078 1095 1134 1200 1383 1410 1418 1434 1435 1451 2892 2898 2951 2959 2980 2997", "poses_and_their_eV_above_it_on_the_structures_mesh": [["N to 2 Al", 0.0], ["N to 1 Al", 0.62]], "structure_Å": "C1 0.00 0.00 2.39; H2 0.00 0.91 1.77; H3 0.90 0.01 3.04; H4 -0.90 0.02 3.04; N5 0.00 -1.21 1.54; C6 0.00 -2.40 2.41; H7 -0.90 -2.41 3.06; H8 -0.01 -3.32 1.81; H9 0.90 -2.41 3.05; Al(s) -1.39 -1.19 0.08; Al(s) 1.38 -1.19 0.08"}, "run_times": ["a search for a fragment's poses with the learned potential PET-MAD (93 atoms): 842 s on 16 vCPUs (AMD EPYC).", "relaxations with a learned potential, and not DFT (93 atoms): 23 s on one shared H100.", "rev-vdW-DF2 relaxation of a slab, 3 runs (84 to 93 atoms): 22 to 77 s each on 16 vCPUs (AMD EPYC).", "rev-vdW-DF2 single point on a slab, with a search for lower electronic states, 3 runs (84 to 93 atoms): 16 to 239 s each on 16 vCPUs (AMD EPYC).", "r²SCAN+rVV10 single point on a slab, with a search for lower electronic states, 2 runs (84 to 93 atoms): 87 to 106 s each on 16 vCPUs (AMD EPYC).", "optB88-vdW single point on a slab, with a search for lower electronic states, 2 runs (84 to 93 atoms): 23 to 35 s each on 16 vCPUs (AMD EPYC).", "RPBE single point on a slab, with a search for lower electronic states, 2 runs (84 to 93 atoms): 21 to 60 s each on 16 vCPUs (AMD EPYC, Intel Xeon).", "rev-vdW-DF2 force constants of an adsorbate by finite differences in the DFT code, 2 runs (93 atoms): 382 to 479 s each on 16 vCPUs (AMD EPYC)."]}